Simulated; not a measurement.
{"material": "amorphous Si₅₆Al₃₅Zr₉ oxynitride with 34% N", "nominal_atomic_percent": {"Al": 13.67, "N": 20.72, "O": 40.22, "Si": 21.88, "Zr": 3.52}, "how_its_cells_were_made": "The learned potential PET-MAD-S 1.6 cooled 6 melts of about 99 atoms (starting temperature 3800 to 4100 K) at 84 to 90 K/ps, with its pressure corrected to DFT's, to 45% of their starting temperature, and then to 300 K in a few ps. VASP, in r²SCAN+rVV10 without spin, then relaxed each glass's atoms and volume at 0 K. Springs kept the hot anions from pairing. So fast a quench leaves more disorder than a real glass has, and the composition may really crystallise or unmix.", "cell": "Number 2 of 6. One cell's values scatter about the glass's.", "atoms_in_the_cell": {"Al": 14, "N": 20, "O": 39, "Si": 21, "Zr": 3}, "structure": {"method": "A learned potential's quench, last relaxed in r²SCAN+rVV10 by our DFT code.", "cubic_cell_side_angstrom": 10.509, "positions_angstrom": {"Al": [[5.04, 0.92, 4.98], [6.87, 3.5, 2.32], [2.54, 0.22, 6.9], [4.81, 4.55, 0.01], [4.61, 8.75, 5.75], [4.9, 3.91, 4.68], [7.88, 2.93, 5.19], [10.06, 1.93, 10.14], [9.07, 4.17, 7.63], [7.0, 9.51, 3.88], [7.37, 6.17, 10.25], [9.19, 0.96, 7.26], [2.38, 1.8, 4.05], [9.79, 7.68, 0.52]], "N": [[9.37, 3.59, 9.57], [3.04, 1.22, 2.39], [8.02, 4.82, 5.94], [7.46, 4.93, 8.51], [2.02, 6.71, 8.43], [8.33, 3.09, 3.42], [4.36, 3.51, 9.01], [6.89, 4.42, 0.59], [6.06, 1.84, 1.61], [7.17, 10.38, 10.33], [0.96, 2.33, 0.78], [5.18, 9.87, 3.76], [3.41, 5.81, 0.5], [1.78, 9.51, 8.08], [3.86, 7.69, 4.42], [10.35, 0.93, 8.68], [3.85, 2.41, 5.04], [1.41, 10.16, 0.27], [3.48, 8.33, 10.07], [9.71, 8.93, 9.67]], "O": [[8.13, 8.23, 3.99], [1.79, 4.31, 7.24], [8.79, 1.67, 0.96], [3.68, 5.07, 5.32], [8.6, 7.48, 6.55], [2.93, 1.7, 7.86], [4.08, 10.41, 6.12], [7.76, 10.41, 2.59], [3.58, 1.33, 0.07], [5.77, 4.35, 3.34], [2.31, 5.77, 3.2], [0.21, 0.76, 3.37], [7.15, 8.34, 8.52], [5.04, 7.8, 1.81], [2.82, 8.89, 2.21], [6.15, 6.63, 6.84], [7.82, 7.79, 0.39], [5.16, 0.75, 8.65], [1.72, 6.6, 5.75], [6.56, 1.75, 5.18], [7.07, 2.3, 9.21], [1.2, 4.9, 10.23], [10.31, 4.48, 1.71], [1.65, 0.59, 5.35], [9.85, 6.38, 4.45], [8.95, 2.64, 6.72], [1.38, 3.18, 3.49], [6.43, 8.97, 5.88], [10.19, 5.57, 7.07], [10.02, 7.76, 2.19], [5.6, 6.39, 10.06], [1.23, 7.44, 0.41], [3.99, 3.51, 1.37], [4.05, 8.13, 7.31], [9.33, 6.07, 10.34], [0.26, 8.84, 4.43], [5.59, 4.05, 6.45], [7.65, 0.28, 7.71], [9.56, 0.2, 5.76]], "Si": [[8.01, 8.99, 9.77], [9.1, 6.12, 5.82], [4.24, 8.62, 3.05], [2.25, 8.78, 0.71], [4.48, 7.2, 0.41], [2.09, 6.27, 10.05], [7.1, 7.96, 6.95], [2.89, 8.25, 8.37], [4.06, 1.86, 9.07], [2.89, 6.33, 4.62], [7.58, 3.7, 9.73], [9.66, 7.86, 3.71], [1.35, 5.85, 7.12], [10.13, 4.7, 0.11], [7.38, 0.75, 1.31], [0.23, 10.42, 4.74], [0.5, 9.98, 9.2], [6.69, 5.12, 6.98], [6.75, 0.75, 8.93], [4.38, 1.9, 1.56], [2.03, 1.08, 0.98]], "Zr": [[2.02, 4.34, 1.89], [10.02, 2.48, 2.62], [3.57, 3.56, 6.99]]}}, "density": {"method": "The volume that VASP's r²SCAN+rVV10 gave after the learned potential's quench.", "known_error": "It was 4% from the measured density (root mean square) in 45 oxide glasses and dense films.", "g_per_cm3": 3.07}, "thermal_conductivity": {"method": "Calculated by the harmonic theory of Allen and Feldman, in r²SCAN+rVV10 without spin, by our plane-wave PAW DFT code. That relaxed the cell's atoms again at its volume, to 0.003 eV/Å, and found its force constants by perturbation theory, at 500 eV and Γ. They were interpolated to 4×4×4 wavevectors, with the long-ranged forces of the Born charges. A mode's diffusivity sums its couplings to the others by the heat flux, and we gave that sum's delta function a Gaussian's standard deviation of 1.6 meV, which is four spacings of the lower half of the modes. The modes have Bose–Einstein statistics, and the structure is frozen at every temperature. Anharmonicity, the long free paths of sound waves, any electrons' heat and a film's interfaces are left out.", "known_error": "It usually reads low, and it failed its check on films. For about 55 bulk oxide glasses at room temperature, it gave a median 0.8 of the measured value, and 0.65 to 1.1 for eight in ten. About a quarter of those were measured as diffusivities, which we multiplied by our own heat capacities. For 19 oxide and nitride films the median was 0.8 too, but that range was 0.5 to 1.6, and it predicted the changes between one laboratory's films no better than assuming none. In–Zn and In–Ga–Zn oxides read 0.45 to 0.75, and no oxide of Hf or Zr could be checked. Other temperatures are nearly unchecked, and the cold values can be much lower still, as Si₃N₄'s was at 100 K.", "at_300_k_w_per_m_k": 1.09, "along_x_y_and_z_at_300_k_w_per_m_k": [1.09, 1.07, 1.11], "by_temperature_w_per_m_k": {"100 K": 0.45, "150 K": 0.689, "200 K": 0.865, "250 K": 0.995, "300 K": 1.09, "400 K": 1.22, "500 K": 1.3, "600 K": 1.35}}, "dielectric_response": {"method": "Perturbation theory in r²SCAN+rVV10 by our DFT code, on a shifted 2×2×2 mesh, with the ions' part from the harmonic modes at Γ. One soft mode can dominate that part in a cell.", "known_error": "These weren't themselves checked against measurements. In 356 oxide cells both constants were a median 2% above those of a method in VASP, whose static constant erred by about 25% against measured oxides. That one was 1.6 to 1.8 times too high for five of nine films with much La or Zr, and only 0.4 to 0.6 of the four highest measured constants, those of Nb₂O₅, SrTa₂O₆, LaLuO₃ and a bismuth borate.", "electronic_dielectric_constant": 3.21, "static_dielectric_constant": 8.16, "mean_born_charges_e": {"Al": 2.78, "N": -2.27, "O": -1.91, "Si": 3.23, "Zr": 4.4}}, "run_times": ["r²SCAN+rVV10 relaxation, perturbation theory with a field and Allen–Feldman sums in our DFT code (97 atoms): 365 s on 16 vCPUs (AMD EPYC)."]}